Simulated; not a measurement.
{"formula": "Sr2GaSiP", "space_group": "P2_1/m", "property": "point defect", "of": {"defect": "B on Si's site"}, "method": {"name": "r²SCAN+rVV10 supercell at one k-point, searched from several starting structures in PBEsol, corrected for its size, and set against HSE06's band edges", "program": "VASP 6.6.1, with our DFT code for the band edges and the permittivity, and pydefect 0.10.1 for the correction", "known_error": "Twenty-four acceptors' levels were 0.26 eV from measured ones on average, and mostly too deep; formation energies were 0.5 eV off for Schottky and Frenkel pairs, nearly all in halides, and a like calculation of neutral oxygen vacancies was 0.8 eV off."}, "notes": ["Charges from +1 to −1 were calculated, in a supercell of 50 atoms whose images lie 10.9 Å apart. There, at one mean-value k-point, away from Γ, VASP relaxed nine defect structures with PBEsol, and then, with r²SCAN+rVV10, the best at each charge that the defect held. A relaxation stops, often at its first step in the second functional, once it is predicted to gain under 4 meV more in the first or 8 meV in the second, and that gain is counted. One that runs out of steps may have up to 50 meV left. The size correction (after Kumagai and Oba) uses a static permittivity of 17 to 26 by axis."], "caution": "Some of these results are doubtful; see the notes after them.", "values": {"host_band_gap_eV": 0.44, "stable_charges": [0, -1], "transition_levels": [{"charges": "0/-1", "above_valence_band_eV": 0.33, "below_conduction_band_eV": 0.11}], "formation_energy_with_fermi_level_at_valence_band_top_eV": {"+1": 2.65, "0": 2.49, "-1": 2.82}, "formation_energy_with_fermi_level_in_mid_gap_eV": 2.49, "growth_for_these_energies": {"favours_the_defect": "most", "chemical_potentials_from_elements_at_0_K_eV": {"B": -0.46, "Si": -0.24}, "in_equilibrium_with": ["the phases into which the crystal would decompose, in its place", "solid Sr₃P₂ from the Materials Project", "solid SrGaSi from the Materials Project", "solid Sr₂Ga₃Si from OQMD", "solid Sr₄SiP₄ from the Materials Project", "solid SrB₆ from the Materials Project"]}, "unpaired_electrons": {"0": 1, "-1": 0}}, "structure": {"cell": {"a": 7.446, "b": 4.199, "c": 9.317, "beta": 107.5}, "sites": [["Sr", "2e", 0.1842, 0.25, 0.4029], ["Sr", "2e", 0.231, 0.25, 0.964], ["Ga", "2e", 0.5024, 0.25, 0.7344], ["Si", "2e", 0.68, 0.25, 0.3004], ["P", "2e", 0.823, 0.25, 0.8232]], "relaxed_in": "r²SCAN+rVV10", "starting_structure": "a calculated one from the Alexandria database"}, "ground_state": {"method": "r²SCAN+rVV10", "program": "our DFT code", "energy_above_hull_meV_per_atom": 102, "magnetic_order": "none"}, "notes_on_the_results": {"notes": ["Aligned by the mean electrostatic potential, HSE06's valence-band top lies 0.21 eV below r²SCAN+rVV10's, and its conduction-band bottom 0.11 eV above r²SCAN+rVV10's, whose gap is 0.12 eV with the supercell's settings. Unless it is said below, a deep level stays put while those edges move, so its depth changes by that edge's shift.", "No positive state was found to be stable in the gap (though the crossing (+1/0) lies only 0.16 eV inside the valence band).", "At a charge of −1, it has 2 Ga at 2.13 Å and 4 Sr at 3.24 to 3.48 Å, where Si had 2 Ga at 2.47 Å and 4 Sr at 3.38 to 3.45 Å. At a charge of 0, with one unpaired electron and 61% of the atoms' spin on one B, it has 2 Ga at 2.10 Å and 4 Sr at 3.51 to 3.55 Å, where Si had 2 Ga at 2.47 Å and 4 Sr at 3.38 to 3.45 Å, and lies 0.5 Å off the site.", "These energies put the crystal 102 meV per atom above its competing phases of other formulas, so it is taken as level with them, which narrows the chemical potentials' range or fixes them.", "Not every starting structure settled in the search for a distortion that traps a hole at a charge of −1, so a lower state at a charge of 0 may have been missed.", "These further numbers aren't settled. At a charge of 0 the search for a trapped hole found one that is bound by 0.10 eV, but its level reached the gap's other edge, where this method can't follow it. The distortion that traps the hole costs 0.29 eV, so that its light would peak at 0.06 eV.", "No growth is in equilibrium with so unstable a crystal. Its own atoms' chemical potentials are on average 0.10 eV higher than those that are used, and one element's may be many times that, which would shift the formation energies, but not the levels.", "The level (0/−1) lies so near the conduction-band bottom that the charge −1 may not be stable. Only the nearest neighbours are listed, so longer bonds may be left out.", "The remaining notes are on the crystal's structure and ground state.", "In r²SCAN+rVV10, a gap as narrow as this crystal's is often half the real one, or less."]}, "run_times": {"this_property": ["Our DFT code, r²SCAN single point, 2 runs (10 atoms): 6 s (36 k-points) and 14 s (144 k-points) on 4 vCPUs (AMD EPYC).", "Our DFT code, r²SCAN single point with band energies (10 atoms, 90 k-points, bands at 157 k-points): 9 s on 16 vCPUs (AMD EPYC).", "Our DFT code, r²SCAN single point with band energies, 2 runs (10 atoms): 15 s (90 k-points, bands at 35 k-points) and 36 s (72 k-points, bands at 4 k-points) on 4 vCPUs.", "Our DFT code, HSE06 single point with band energies, 4 runs (10 atoms, 70 k-points): from 1.9 min (bands at 4 k-points) to 9.0 min (bands at 8 k-points) on 16 vCPUs, summing to 18 min.", "Our DFT code, r²SCAN DFPT Γ-point phonons, permittivity and Born charges with their ground state (10 atoms, 144 k-points, further k-points of its own for the field's response): 3.4 min on 16 vCPUs (AMD EPYC).", "pydefect, finite-size charge corrections, 14 runs: 2 to 4 s each on 4 vCPUs, summing to 35 s.", "Its runs, timed or not, include those on the perfect crystal, and any on an element, but not those behind its hull of competing phases."]}}